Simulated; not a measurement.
{"property": "adsorption energy", "adsorbate": "MoCl5", "adsorbate_name": "molybdenum pentachloride", "adsorbate_formula": "Cl5Mo", "surface": "Mo(110), with half a layer of O in threefold hollows (2×1)", "series": ["Adsorption of compounds of Mo on Mo(110), with half a layer of O in threefold hollows (2×1), changing the ligands", "Adsorption of the compounds MCl5 on Mo(110), with half a layer of O in threefold hollows (2×1), changing the central atom M", "Adsorption of MoCl5 on metals with adsorbed O, changing the metal, with its usual cover of O", "Adsorption of MoCl5 on the metals, nitrides and oxides that meet in selective deposition, changing the surface"], "definition": "The energy of the slab with one adsorbate, less those of the relaxed clean slab and the free adsorbate, so that a negative one means binding. It has no zero-point, thermal or spin–orbit term.", "method": "Plane-wave PAW DFT, with a dipole correction and Gaussian smearing of 0.2 eV, extrapolated to none. r²SCAN+rVV10 relaxed the slabs at a cutoff of 570 eV with a Γ-centred 3×3 mesh. rev-vdW-DF2 and vdW-DF2 each relaxed the lowest structure and its references again, with no search of its own (so a looser form may be lower in it) and with the slab scaled to its own lattice, at 510 eV (570 for vdW-DF2). The free adsorbate is in a box, at Γ with 0.01 eV of smearing. The DFT code's cutoffs are the middle of a smooth edge, and its single points have its search for lower electronic states. Its runs with the adsorbate are spin-polarised, with a free moment.", "slab": "The slab was cut from the bulk crystal, with 4 atomic layers. The lowest 2 are held at the bulk's places. Its cell has 64 Mo and 8 O, and one adsorbate on one side, which is 0.89 per nm².", "search": "The learned potential PET-MAD with D3 and another learned potential proposed poses from 208 starts and 48 further moves. DFT took a few steps in 15 trials, and went on to relax 7. The search was for the whole molecule, and didn't look for its reactions, whose products may lie much lower. Starts were put in contact, so a barrier may lie between the gas and a structure here.", "known_errors": "This sort of face wasn't checked against measurements. On others r²SCAN+rVV10 mostly bound small adsorbates too strongly, with mean errors of 23% for atoms, radicals and CO on bare metals, 31% for other molecules there and 41% on bare conducting compounds. Against the RPA on its own structures, on Cu, Ru, Mo and TiN, r²SCAN+rVV10 bound molecules more strongly by 0.42 eV on average (44%, in 38 cases), and atoms and radicals by 0.45 eV (12%, in 17). rev-vdW-DF2 did so by 21% and 13%. In 70 random cases, two searches that were at least as thorough as this one differed by over 0.05 eV in five (by up to 1.2 eV, or about 50%), and in a sixth only one of them found a minimum with the molecule whole. So a lower structure is missed in a few per cent or more. In 25 cases, 1.3 to 2 times the area moved the energy by 0.02 eV on average (1%), and 0.19 at most. On ten metallic faces two more held layers moved CO's and O's energies by 0.06 eV on average (2%), and by 0.13 at most.", "notes": ["The pattern of O is borrowed from W(110)."], "doubts": ["Some of these results are doubtful; see the notes after them."], "adsorption_energy_eV": {"r²SCAN+rVV10": -2.51, "rev-vdW-DF2": -1.96, "vdW-DF2": null}, "why_null": {"vdW-DF2": "It didn't keep this form in that functional. It is split into Cl4Mo (bonded to the surface's Mo) and Cl (bonded to the surface's Mo). Within the adsorbate 1 Mo–Cl bond opened."}, "agreement": "The 2 functionals agree on the sign. They span 0.55 eV, or 22% of r²SCAN+rVV10's value.", "lower_product_from_another_start": {"about": "So in r²SCAN+rVV10 the whole adsorbate is at best metastable. The barrier to this wasn't calculated and may be high, and other products may lie lower.", "binding": "It is split into Cl4Mo (bonded to the surface's Mo and O) and Cl (bonded to the surface's Mo). Within the adsorbate 1 Mo–Cl bond opened.", "energy_from_the_same_zero_eV": {"r²SCAN+rVV10": -4.39, "rev-vdW-DF2": -3.62, "vdW-DF2": -2.9}}, "in_r²SCAN+rVV10": {"geometry": {"about": "A bond here is a distance within 0.4 Å of the sum of two covalent radii, or 0.3 Å with H.", "binding": "2 of its Cl are each bonded to 2 Mo of the surface.", "bonds_to_the_surface": {"adsorbate Cl (which had bonds to 1 Mo) to surface Mo (which had 1 O among its neighbours)": {"ang": [2.53, 2.65], "bond_index_ICOBI": [0.31, 0.21]}, "adsorbate Cl (which had bonds to 1 Mo) to surface Mo (which had 2 O among its neighbours)": {"ang": [2.6, 2.89], "bond_index_ICOBI": [0.23, 0.12]}}, "height_of_its_lowest_Cl_over_the_outermost_O_ang": 1.01, "its_most_changed_bonds_free_and_adsorbed_ang": {"Mo–Cl": [[2.235, 2.663], [2.306, 2.237], [2.307, 2.354], [2.235, 2.265]]}, "largest_move_in_the_slab_but_for_H_ang": {"O": 0.12}, "shortest_distance_to_its_periodic_images_ang": 7.41}, "parts_of_the_energy_eV": {"straining_the_slab": 0.16, "straining_the_adsorbate": 0.7, "joining_the_two_in_those_shapes": -3.37}, "rVV10's_term_within_the_whole_eV": -0.62, "bader_charges_e": {"net_on_the_adsorbate's_atoms": -0.65, "at_its_closest_bonds_before_and_after": {"surface Mo (which had 1 O among its neighbours)": [0.37, 0.52], "adsorbate Cl (which had bonds to 1 Mo)": [-0.39, -0.59], "surface Mo (which had 2 O among its neighbours)": [0.62, 0.73]}}, "dipole_of_the_free_adsorbate_debye": 0.6, "work_function_clean_and_covered_eV": [5.17, 5.53], "d_band_centre_of_the_clean_site_from_the_fermi_level_eV": {"Mo": -0.37}, "moments_muB": {"free_adsorbate": 1.0, "clean_slab": 0.0, "slab_with_the_adsorbate": 2.02, "of_which_on_the_adsorbate_by_hirshfeld": 1.99}, "vibrations": {"about": "Harmonic and unscaled. The slab is fixed but for atoms bonded to the adsorbate (unless 6.5 or more times as heavy as their partner), so some modes are partly the slab's. The zero-point change is with all of it fixed. The adsorbed list has only modes with over 12% of their kinetic energy on the adsorbate. Modes against the surface are rough, and those under 100 cm⁻¹ aren't listed.", "free_per_cm": [442, 415, 394, 383, 321, 184, 177, 175, 147, 123], "adsorbed_per_cm": [432, 407, 390, 294, 269, 227, 217, 211, 195, 188, 170, 164, 162, 154, 153, 145, 130, 125, 121], "change_of_zero_point_energy_on_adsorption_eV": 0.01}, "other_relaxed_structures": [{"binding": "2 of its Cl are each bonded to 2 Mo of the surface.", "closest_bonds": ["adsorbate Cl (which had bonds to 1 Mo) to surface Mo (which had 1 O among its neighbours), 2.52 Å", "adsorbate Cl (which had bonds to 1 Mo) to surface Mo (which had 2 O among its neighbours), 2.62 Å"], "energy_from_the_same_zero_eV": -2.48}], "structure": {"about": "In Å, from the slab's nearest atom, with z along the outward normal.", "cell_ang": [[10.891, 0.0, 0.0], [-3.63, 10.268, 0.0], [0.0, 0.0, 29.0]], "adsorbate": ["Mo -0.39 -1.05 4.12", "Cl -1.22 0.53 2.15", "Cl -2.41 -0.60 4.96", "Cl -0.19 -2.72 2.47", "Cl 1.18 0.52 4.40", "Cl 0.32 -2.49 5.72"], "nearest_atoms_of_the_slab": ["Mo 0.00 0.00 0.00", "Mo -2.65 -0.07 0.05", "Mo 0.87 -2.55 0.04", "Mo -1.75 -2.65 0.04", "O 1.49 0.87 1.13", "O -2.30 -4.32 1.12", "Mo -0.96 2.61 -0.03", "O 2.37 -1.68 1.16", "O -4.12 0.88 1.12", "O -3.20 -1.75 1.15", "O 0.49 3.43 1.13", "Mo -0.83 -5.23 0.01", "Mo -3.56 2.49 0.01"]}}, "as_the_other_functionals_relaxed_it": {"rev-vdW-DF2": {"lattice_longer_by_percent": 0.1, "bond_from_its_Cl_to_Mo_ang": 2.52}}, "orbital_levels_from_the_vacuum_eV": {"about": "An empty level within 1.2 eV of the vacuum is left out.", "r²SCAN+rVV10": {"free_adsorbate": {"highest_filled": -6.44, "lowest_empty": -5.95}}}, "notes_on_the_results": {"doubts": ["It counts as whole, but has 1 Mo–Cl bond stretched by over 18%, and so has gone part of the way to a reaction."]}, "runs_below": "They are those on the slab with its adsorbate, and any that ran out of memory. The references' had like inputs, and are left out with their warnings. The first steps were stopped after six on purpose, which the DFT code can call a failure.", "run_times": ["relaxations with a learned potential, and not DFT (78 atoms): 28 s on one shared H100.", "search for poses with the learned potential PET-MAD-S 1.6.0 and D3 (78 atoms): 374 s on 16 vCPUs (Intel Xeon).", "r²SCAN+rVV10 first steps from several poses in the DFT code, 4 runs (78 atoms): 1,524 to 1,611 s each on 16 vCPUs (AMD EPYC).", "r²SCAN+rVV10 relaxation, 4 runs (78 atoms): 154 to 603 s each on 16 vCPUs (AMD EPYC).", "run in the DFT code that needed more memory, 2 runs: 600 to 636 s each on 16 vCPUs (AMD EPYC).", "r²SCAN+rVV10 forces at displaced structures, for vibrations, in the DFT code (78 atoms): 6,277 s on 32 vCPUs (AMD EPYC).", "r²SCAN+rVV10 single point (78 atoms): 559 s on 32 vCPUs (AMD EPYC).", "r²SCAN+rVV10 single point, 3 runs (78 atoms): 537 to 1,118 s each on 16 vCPUs (AMD EPYC, Intel Xeon).", "run in the DFT code that needed more memory: 353 s on 8 vCPUs (AMD EPYC).", "rev-vdW-DF2 relaxation, 2 runs (78 atoms): 504 to 767 s each on 16 vCPUs (AMD EPYC).", "rev-vdW-DF2 single point, 2 runs (78 atoms): 312 to 359 s each on 16 vCPUs (AMD EPYC).", "vdW-DF2 relaxation, 2 runs (78 atoms): 576 to 609 s each on 16 vCPUs (AMD EPYC).", "vdW-DF2 single point, 2 runs (78 atoms): 228 to 312 s each on 32 vCPUs (AMD EPYC)."]}